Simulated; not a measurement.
{"formula": "Mn2V3Sb(PO4)6", "space_group": "P1", "property": "electric field gradients and quadrupole couplings", "method": {"name": "r²SCAN+U (U = 1.7 eV on Mn and 1 eV on V)", "program": "dft", "known_error": "In our tests on 74 crystals, none a known magnet or with a U, 83 quadrupole couplings lay typically 10% from the measured ones, but small ones can be far off, and in four salts with nearly degenerate d orbitals Fe's Mössbauer splittings were mostly 1.6 to 3 times too large."}, "notes": ["The gradients are for atoms at rest. Vzz is the tensor's principal value of largest size. A coupling is the size of eQVzz/h, for the isotope's tabulated quadrupole moment Q (Stone, IAEA, INDC(NDS)-0833, 2021). A site's number counts its element's sites in the structure's order.", "Spin–orbit coupling is left out, which can move the gradients at and beside Sb. In our tests it moved some heavy elements' by next to nothing, and Bi's in Bi₂Se₃ by over half.", "The gradients are those of the magnetic state, whose order, uneven filling of the orbitals or slight distortion can give a site a gradient or an asymmetry that the structure's symmetry forbids. Where it makes a site's atoms differ, the largest is given. An NQR line leaves out the hyperfine field of that order, which would split it.", "The remaining notes are on the crystal's structure and ground state.", "In our tests on oxides, the gap in r²SCAN with a U missed measured ones by 0.5 eV on average, and was about as often too wide as too narrow.", "r²SCAN+U can choose the wrong magnetic order, or give one to a crystal that really has none.", "With a U, an order of the d orbitals can distort a crystal far more than it really does."], "caution": "Some of these results are doubtful; see the notes after them.", "values": {"sites": {"Mn1": {"Vzz_1e21_V_per_m2": -3.78, "asymmetry": 0.23, "isotope": "55Mn", "quadrupole_coupling_size_MHz": 30.2, "highest_NQR_line_MHz": 8.97}, "Mn2": {"Vzz_1e21_V_per_m2": -3.41, "asymmetry": 0.24, "isotope": "55Mn", "quadrupole_coupling_size_MHz": 27.2, "highest_NQR_line_MHz": 8.06}, "V1": {"Vzz_1e21_V_per_m2": 6.78, "asymmetry": 0.98, "isotope": "51V", "quadrupole_coupling_size_MHz": 8.52, "highest_NQR_line_MHz": 1.64}, "V2": {"Vzz_1e21_V_per_m2": -7.1, "asymmetry": 0.9, "isotope": "51V", "quadrupole_coupling_size_MHz": 8.92, "highest_NQR_line_MHz": 1.74}, "V3": {"Vzz_1e21_V_per_m2": -7.19, "asymmetry": 0.93, "isotope": "51V", "quadrupole_coupling_size_MHz": 9.04, "highest_NQR_line_MHz": 1.76}, "Sb": {"Vzz_1e21_V_per_m2": 0.56, "asymmetry": 0.78, "Vzz_axis": "at 41° to its shortest bond (to O)", "isotope": "121Sb", "quadrupole_coupling_size_MHz": 7.29, "highest_NQR_line_MHz": 2.0}, "P1": {"Vzz_1e21_V_per_m2": 3.55, "asymmetry": 0.59}, "P2": {"Vzz_1e21_V_per_m2": 3.68, "asymmetry": 0.63}, "P3": {"Vzz_1e21_V_per_m2": 3.55, "asymmetry": 0.43}, "P4": {"Vzz_1e21_V_per_m2": 3.83, "asymmetry": 0.21}, "P5": {"Vzz_1e21_V_per_m2": 3.98, "asymmetry": 0.13}, "P6": {"Vzz_1e21_V_per_m2": 4.03, "asymmetry": 0.38}, "O1": {"Vzz_1e21_V_per_m2": 14.5, "asymmetry": 0.22, "isotope": "17O", "quadrupole_coupling_size_MHz": 8.98, "highest_NQR_line_MHz": 2.67}, "O2": {"Vzz_1e21_V_per_m2": 14.7, "asymmetry": 0.2, "isotope": "17O", "quadrupole_coupling_size_MHz": 9.09, "highest_NQR_line_MHz": 2.71}, "O3": {"Vzz_1e21_V_per_m2": 14.7, "asymmetry": 0.21, "isotope": "17O", "quadrupole_coupling_size_MHz": 9.08, "highest_NQR_line_MHz": 2.7}, "O4": {"Vzz_1e21_V_per_m2": 9.52, "asymmetry": 0.66, "isotope": "17O", "quadrupole_coupling_size_MHz": 5.89, "highest_NQR_line_MHz": 1.65}, "O5": {"Vzz_1e21_V_per_m2": 9.29, "asymmetry": 0.59, "isotope": "17O", "quadrupole_coupling_size_MHz": 5.75, "highest_NQR_line_MHz": 1.63}, "O6": {"Vzz_1e21_V_per_m2": 9.33, "asymmetry": 0.6, "isotope": "17O", "quadrupole_coupling_size_MHz": 5.78, "highest_NQR_line_MHz": 1.63}, "O7": {"Vzz_1e21_V_per_m2": 9.69, "asymmetry": 0.55, "isotope": "17O", "quadrupole_coupling_size_MHz": 6.0, "highest_NQR_line_MHz": 1.71}, "O8": {"Vzz_1e21_V_per_m2": 9.68, "asymmetry": 0.59, "isotope": "17O", "quadrupole_coupling_size_MHz": 5.99, "highest_NQR_line_MHz": 1.7}, "O9": {"Vzz_1e21_V_per_m2": 9.87, "asymmetry": 0.62, "isotope": "17O", "quadrupole_coupling_size_MHz": 6.11, "highest_NQR_line_MHz": 1.72}, "O10": {"Vzz_1e21_V_per_m2": 9.97, "asymmetry": 0.23, "isotope": "17O", "quadrupole_coupling_size_MHz": 6.17, "highest_NQR_line_MHz": 1.83}, "O11": {"Vzz_1e21_V_per_m2": 9.87, "asymmetry": 0.09, "isotope": "17O", "quadrupole_coupling_size_MHz": 6.11, "highest_NQR_line_MHz": 1.83}, "O12": {"Vzz_1e21_V_per_m2": 9.82, "asymmetry": 0.09, "isotope": "17O", "quadrupole_coupling_size_MHz": 6.08, "highest_NQR_line_MHz": 1.82}, "O13": {"Vzz_1e21_V_per_m2": 9.73, "asymmetry": 0.2, "isotope": "17O", "quadrupole_coupling_size_MHz": 6.02, "highest_NQR_line_MHz": 1.79}, "O14": {"Vzz_1e21_V_per_m2": 9.9, "asymmetry": 0.02, "isotope": "17O", "quadrupole_coupling_size_MHz": 6.13, "highest_NQR_line_MHz": 1.84}, "O15": {"Vzz_1e21_V_per_m2": 9.95, "asymmetry": 0.23, "isotope": "17O", "quadrupole_coupling_size_MHz": 6.16, "highest_NQR_line_MHz": 1.83}, "O16": {"Vzz_1e21_V_per_m2": 11.6, "asymmetry": 0.89, "isotope": "17O", "quadrupole_coupling_size_MHz": 7.18, "highest_NQR_line_MHz": 1.93}, "O17": {"Vzz_1e21_V_per_m2": 11.6, "asymmetry": 0.91, "isotope": "17O", "quadrupole_coupling_size_MHz": 7.15, "highest_NQR_line_MHz": 1.92}, "O18": {"Vzz_1e21_V_per_m2": 11.5, "asymmetry": 0.94, "isotope": "17O", "quadrupole_coupling_size_MHz": 7.11, "highest_NQR_line_MHz": 1.9}, "O19": {"Vzz_1e21_V_per_m2": 9.43, "asymmetry": 0.44, "isotope": "17O", "quadrupole_coupling_size_MHz": 5.84, "highest_NQR_line_MHz": 1.69}, "O20": {"Vzz_1e21_V_per_m2": 9.49, "asymmetry": 0.52, "isotope": "17O", "quadrupole_coupling_size_MHz": 5.88, "highest_NQR_line_MHz": 1.68}, "O21": {"Vzz_1e21_V_per_m2": 9.6, "asymmetry": 0.55, "isotope": "17O", "quadrupole_coupling_size_MHz": 5.95, "highest_NQR_line_MHz": 1.69}, "O22": {"Vzz_1e21_V_per_m2": 9.81, "asymmetry": 0.2, "isotope": "17O", "quadrupole_coupling_size_MHz": 6.07, "highest_NQR_line_MHz": 1.81}, "O23": {"Vzz_1e21_V_per_m2": 9.73, "asymmetry": 0.15, "isotope": "17O", "quadrupole_coupling_size_MHz": 6.02, "highest_NQR_line_MHz": 1.8}, "O24": {"Vzz_1e21_V_per_m2": 9.48, "asymmetry": 0.05, "isotope": "17O", "quadrupole_coupling_size_MHz": 5.87, "highest_NQR_line_MHz": 1.76}}}, "structure": {"cell": {"a": 8.571, "b": 8.586, "c": 8.588, "alpha": 60.04, "beta": 60.19, "gamma": 89.8}, "sites": [["Mn", "1a", 0, 0, 0], ["Mn", "1a", 0.483, 0.4916, 0.0143], ["V", "1a", 0.071, 0.3556, 0.2843], ["V", "1a", 0.4285, 0.1399, 0.7161], ["V", "1a", 0.5761, 0.8577, 0.2842], ["Sb", "1a", 0.9311, 0.642, 0.713], ["P", "1a", 0.2532, 0.0406, 0.2043], ["P", "1a", 0.254, 0.4547, 0.5008], ["P", "1a", 0.2571, 0.7538, 0.7874], ["P", "1a", 0.7513, 0.5392, 0.4979], ["P", "1a", 0.752, 0.9597, 0.7907], ["P", "1a", 0.7537, 0.2492, 0.2076], ["O", "1a", 0.064, 0.4869, 0.6286], ["O", "1a", 0.0671, 0.8802, 0.4269], ["O", "1a", 0.0688, 0.6922, 0.8143], ["O", "1a", 0.2295, 0.0535, 0.0336], ["O", "1a", 0.2344, 0.2609, 0.6805], ["O", "1a", 0.2341, 0.9126, 0.8235], ["O", "1a", 0.2613, 0.2303, 0.1825], ["O", "1a", 0.2616, 0.4395, 0.3259], ["O", "1a", 0.2689, 0.5877, 0.9652], ["O", "1a", 0.4244, 0.6132, 0.3891], ["O", "1a", 0.429, 0.9986, 0.187], ["O", "1a", 0.4302, 0.8172, 0.5678], ["O", "1a", 0.5678, 0.9864, 0.8176], ["O", "1a", 0.5705, 0.3806, 0.6291], ["O", "1a", 0.5739, 0.1991, 0.4154], ["O", "1a", 0.7393, 0.5602, 0.6782], ["O", "1a", 0.7387, 0.7585, 0.8225], ["O", "1a", 0.7396, 0.4179, 0.0197], ["O", "1a", 0.7637, 0.7349, 0.3272], ["O", "1a", 0.7658, 0.9351, 0.9731], ["O", "1a", 0.7717, 0.0926, 0.1679], ["O", "1a", 0.9293, 0.1105, 0.5743], ["O", "1a", 0.933, 0.5041, 0.381], ["O", "1a", 0.9357, 0.3197, 0.1752]], "relaxed_in": "r²SCAN+U (U = 1.7 eV on Mn and 1 eV on V)", "starting_structure": "a calculated one from the Materials Project"}, "ground_state": {"method": "r²SCAN+U", "program": "dft", "energy_above_hull_meV_per_atom": 15, "magnetic_order": "ferrimagnetic", "kind_of_order_is_decided_in_this_method": false}, "notes_on_the_results": {"notes": ["By Löwdin's projections, Sb's p orbital along the axis of Vzz holds 0.55 electrons, and the two across it 0.56 each on average. These counts move charge from anions to cations, so they compare only between sites with like neighbours, and to about 0.03 electron. In our tests an imbalance of under 0.2 electron followed the gradient poorly.", "Where the asymmetry is near 1, Vzz's sign and axis say little.", "The remaining notes are on the crystal's structure and ground state.", "The crystal's structure is within 0.1 Å of space group R3.", "The crystal's relaxation began in space group R3 with 36 atoms in the primitive cell, and didn't keep that symmetry.", "The magnetic order is undecided, since the lowest states are too close to rank with confidence.", "The electrons with a U may settle in several states, and this is the lowest that a search found in this cell."]}, "run_times": {"this_property": ["r²SCAN+U single point with electric field gradients (36 atoms, 90 k-points, spin-polarised): 7.8 min on 16 vCPUs (Intel Xeon).", "r²SCAN+U single point (36 atoms, 90 k-points, spin-polarised): 8.1 min on 16 vCPUs (Intel Xeon).", "Together these used 4.3 vCPU-hours."]}}